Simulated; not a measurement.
{"material": "monolayer PdS₂ on W(111)", "family": "contacts to monolayer semiconductors", "design": {"channel": "PdS2", "contact": "W", "face": "(111)"}, "system": "monolayer PdS₂ on W(111)", "channel": "PdS₂", "contact": "W", "contact_structure": "bcc", "contact_face": "(111)", "method": "One unstrained sheet on a slab of the contact, relaxed in r²SCAN+rVV10 by our DFT code, with 0.1 eV of Gaussian smearing, from a structure that the learned potential PET-MAD had chosen and relaxed. The free sheet's HSE06 band edges, with spin–orbit shifts from r²SCAN in VASP, are placed by the electrostatic potential at the sheet's innermost atoms. The values are the cells' weighted mean.", "check_against_measurements": {"summary": "Against published spectra of 18 monolayers on clean conductors (such as those of Bruix et al.), hole barriers were 0.20 eV off (root mean square, and 0.64 at worst), and the change from one channel to another 0.13 eV off, while three monolayer transistors' electron barriers (Xing et al. and Liu et al.) were 0.16 to 0.63 eV under the calculated ones. The change from one contact to another is much less sure: in those spectra it was 0.23 eV off, no better than predicting no change (0.20), and in devices, mostly of thicker flakes that were calculated as one sheet, it was 0.34 eV off against 0.42, a gain that rests on one laboratory's series, with only 5 of 14 large calculated changes measured at half their size or more. One more measured contact gave no result, as its relaxation didn't settle. A later comparison, with one spectrum each of MoSSe, WSSe, PtTe₂, phosphorene, arsenene and PbI₂ (such as that of Sakano et al.), was worse: their hole barriers were 0.38 eV off (0.73 for phosphorene), and a change of channel 0.41 eV, against 0.73 for predicting none. Beyond those, only the dichalcogenides of Mo and W, PtSe₂, InSe and GaSe were compared. The other properties, the metallic compounds and most of the other contacts weren't.", "properties": {"electron barrier": {"bar": "missed, with an error of 0.23 eV in a change of contact in spectra, against 0.20 for predicting no change, though it met the bar in devices and, over all the spectra, for a change of channel", "least_change_taken_as_resolved": "0.45 eV"}, "hole barrier": {"bar": "missed, with an error of 0.23 eV in a change of contact in spectra, against 0.20 for predicting no change, though it met the bar in devices and, over all the spectra, for a change of channel", "least_change_taken_as_resolved": "0.45 eV"}}, "failed": {"a barrier's change between two contacts, against spectra": "an error in a change of 0.23 eV, against a bar of 0.40 and 0.20 for predicting no change, though it beat that against devices"}}, "limits": "This is an ideal, clean and static contact to an undoped sheet, unlike a metal that is evaporated straight onto one. The free sheet's edges are moved rigidly, which leaves out the contact's screening of the gap and the mixing of their states. Barriers read from transistors can be far lower. Only pure Fe, Co and Ni have spin, and no charge density wave is looked for, though a contact's free top layer can relax into one. The sheet can shift one thin slab's work function by up to about 0.3 eV.", "caution": "Some of these results are doubtful; see the notes after them.", "definitions": "The electron barrier is the sheet's conduction edge less the Fermi level, and the hole barrier the Fermi level less its valence edge. The spacing is between the two facing planes of atoms. The work of separation parts the two without letting either relax.", "free_sheet": {"structure": "pentagonal", "lattice_A": [5.407, 5.526], "ionisation_energy_eV": 6.224, "electron_affinity_eV": 3.987}, "values": {"electron_barrier_eV": 1.188, "hole_barrier_eV": 1.049, "work_function_of_slab_underside_eV": 4.25, "vacuum_level_change_on_adding_sheet_eV": 1.165, "rigid_work_of_separation_J_per_m2": 6.409, "spacing_between_outer_planes_A": 1.347}, "cells": [{"contact_thickness": "9 planes", "contact_strains": [0.0405, -0.0045], "area_A2": 89.64, "weight": 0.5, "values": {"electron_barrier_eV": 1.184, "hole_barrier_eV": 1.053, "work_function_of_slab_underside_eV": 4.234, "vacuum_level_change_on_adding_sheet_eV": 1.097, "rigid_work_of_separation_J_per_m2": 6.181, "spacing_between_outer_planes_A": 1.334}, "largest_force_eV_per_A": 0.009, "structure_from_learned_potential": {"cell_A": [[5.407, 5.526, 0.0], [-10.814, 5.526, 0.0], [0.0, 0.0, 24.946]], "symbols": ["S", "S", "Pd", "Pd", "S", "S", "S", "S", "Pd", "Pd", "S", "S", "S", "S", "Pd", "Pd", "S", "S", "W", "W", "W", "W", "W", "W", "W", "W", "W", "W", "W", "W", "W", "W", "W", "W", "W", "W", "W", "W", "W", "W", "W", "W", "W", "W", "W", "W", "W", "W", "W", "W", "W", "W", "W", "W", "W", "W", "W", "W", "W", "W", "W", "W", "W"], "positions_A": [[-12.61, 12.773, 16.182], [-11.69, 15.491, 17.946], [-10.958, 14.403, 15.798], [-6.815, 16.367, 14.833], [-10.218, 16.663, 15.227], [-8.597, 14.291, 16.446], [-6.636, 6.426, 17.711], [-5.569, 9.91, 17.301], [-5.147, 7.66, 16.383], [-2.277, 10.605, 15.91], [-4.472, 11.429, 16.242], [-4.383, 8.943, 14.491], [-7.566, 12.711, 17.296], [-5.139, 15.539, 16.28], [-5.863, 13.366, 15.64], [-2.068, 16.094, 16.073], [-3.286, 17.461, 14.442], [-2.528, 13.946, 15.123], [1.099, 4.206, 14.094], [0.025, 0.058, 13.94], [-2.206, 7.858, 13.98], [-3.215, 3.248, 13.986], [-6.527, 6.672, 13.9], [3.633, 3.695, 13.016], [-8.249, 4.9, 13.09], [0.234, 7.094, 13.108], [-0.707, 2.595, 13.028], [-3.893, 5.855, 13.061], [-4.686, 8.473, 12.2], [-5.768, 4.052, 12.2], [2.884, 6.263, 12.2], [1.802, 1.842, 12.2], [-1.442, 5.158, 12.2], [-2.163, 7.736, 11.266], [-3.244, 3.316, 11.266], [0.0, 0.0, 11.266], [-6.488, 6.631, 11.266], [1.081, 4.421, 11.266], [0.36, 7.0, 10.366], [-0.721, 2.579, 10.366], [-8.291, 4.789, 10.366], [-3.965, 5.894, 10.366], [3.605, 3.684, 10.366], [2.884, 6.263, 9.459], [1.802, 1.842, 9.459], [-5.768, 4.052, 9.459], [-1.442, 5.158, 9.459], [-4.686, 8.473, 9.459], [0.0, 0.0, 8.489], [-6.488, 6.631, 8.489], [-3.244, 3.316, 8.489], [1.081, 4.421, 8.489], [-2.163, 7.736, 8.489], [-8.291, 4.789, 7.721], [-3.965, 5.894, 7.721], [-0.721, 2.579, 7.721], [3.605, 3.684, 7.721], [0.36, 7.0, 7.721], [-5.768, 4.052, 7.0], [-1.442, 5.158, 7.0], [1.802, 1.842, 7.0], [-4.686, 8.473, 7.0], [2.884, 6.263, 7.0]]}, "structure_after_dft": {"cell_A": [[5.407, 5.526, 0.0], [-10.814, 5.526, 0.0], [0.0, 0.0, 24.946]], "symbols": ["S", "S", "Pd", "Pd", "S", "S", "S", "S", "Pd", "Pd", "S", "S", "S", "S", "Pd", "Pd", "S", "S", "W", "W", "W", "W", "W", "W", "W", "W", "W", "W", "W", "W", "W", "W", "W", "W", "W", "W", "W", "W", "W", "W", "W", "W", "W", "W", "W", "W", "W", "W", "W", "W", "W", "W", "W", "W", "W", "W", "W", "W", "W", "W", "W", "W", "W"], "positions_A": [[-12.611, 12.779, 16.178], [-11.18, 15.478, 18.078], [-10.886, 14.437, 15.868], [-6.861, 16.302, 14.85], [-10.185, 16.682, 15.242], [-8.416, 14.342, 16.387], [-6.754, 6.111, 17.667], [-5.569, 9.894, 17.332], [-5.39, 7.644, 16.386], [-2.274, 10.38, 15.777], [-4.388, 11.337, 16.183], [-4.406, 8.866, 14.512], [-7.34, 12.748, 17.191], [-5.108, 15.57, 16.299], [-5.597, 13.328, 15.592], [-1.989, 16.116, 16.024], [-3.309, 17.522, 14.436], [-2.481, 13.949, 15.137], [1.142, 4.209, 14.105], [0.042, 0.029, 13.959], [-2.159, 7.916, 14.007], [-3.264, 3.307, 13.925], [-6.506, 6.651, 13.913], [3.612, 3.679, 13.017], [-8.247, 4.877, 13.077], [0.232, 7.063, 13.081], [-0.699, 2.601, 13.071], [-3.906, 5.858, 13.062], [-4.686, 8.473, 12.201], [-5.768, 4.052, 12.201], [2.884, 6.263, 12.201], [1.802, 1.842, 12.201], [-1.442, 5.158, 12.201], [-2.163, 7.736, 11.271], [-3.244, 3.316, 11.271], [0.0, 0.0, 11.271], [-6.488, 6.631, 11.271], [1.081, 4.421, 11.271], [0.36, 7.0, 10.35], [-0.721, 2.579, 10.35], [-8.291, 4.789, 10.35], [-3.965, 5.894, 10.35], [3.605, 3.684, 10.35], [2.884, 6.263, 9.493], [1.802, 1.842, 9.493], [-5.768, 4.052, 9.493], [-1.442, 5.158, 9.493], [-4.686, 8.473, 9.493], [0.0, 0.0, 8.436], [-6.488, 6.631, 8.436], [-3.244, 3.316, 8.436], [1.081, 4.421, 8.436], [-2.163, 7.736, 8.436], [-8.291, 4.789, 7.743], [-3.965, 5.894, 7.743], [-0.721, 2.579, 7.743], [3.605, 3.684, 7.743], [0.36, 7.0, 7.743], [-5.768, 4.052, 7.044], [-1.442, 5.158, 7.044], [1.802, 1.842, 7.044], [-4.686, 8.473, 7.044], [2.884, 6.263, 7.044]]}}, {"contact_thickness": "10 planes", "contact_strains": [0.0405, -0.0045], "area_A2": 89.64, "weight": 0.5, "values": {"electron_barrier_eV": 1.192, "hole_barrier_eV": 1.045, "work_function_of_slab_underside_eV": 4.265, "vacuum_level_change_on_adding_sheet_eV": 1.232, "rigid_work_of_separation_J_per_m2": 6.636, "spacing_between_outer_planes_A": 1.359}, "largest_force_eV_per_A": 0.011, "structure_from_learned_potential": {"cell_A": [[5.407, 5.526, 0.0], [-10.814, 5.526, 0.0], [0.0, 0.0, 25.99]], "symbols": ["S", "S", "Pd", "Pd", "S", "S", "S", "S", "Pd", "Pd", "S", "S", "S", "S", "Pd", "Pd", "S", "S", "W", "W", "W", "W", "W", "W", "W", "W", "W", "W", "W", "W", "W", "W", "W", "W", "W", "W", "W", "W", "W", "W", "W", "W", "W", "W", "W", "W", "W", "W", "W", "W", "W", "W", "W", "W", "W", "W", "W", "W", "W", "W", "W", "W", "W", "W", "W", "W", "W", "W"], "positions_A": [[-12.259, 13.105, 16.954], [-11.845, 15.952, 18.99], [-10.987, 14.845, 15.775], [-6.794, 16.472, 15.797], [-10.126, 17.096, 16.314], [-8.609, 14.506, 17.256], [-6.764, 6.863, 18.778], [-5.656, 10.206, 18.292], [-5.264, 8.023, 17.388], [-2.231, 10.82, 16.944], [-4.516, 11.584, 17.123], [-4.304, 9.038, 15.418], [-7.607, 12.958, 18.188], [-5.081, 15.589, 17.194], [-5.932, 13.465, 16.475], [-2.17, 16.283, 17.06], [-3.313, 17.513, 15.355], [-2.495, 14.089, 16.043], [1.08, 4.252, 14.976], [0.004, 0.088, 14.832], [-2.278, 7.806, 14.803], [-3.034, 3.23, 14.842], [-6.522, 6.735, 14.815], [3.622, 3.7, 13.891], [-8.235, 4.931, 14.016], [0.247, 7.047, 13.972], [-0.654, 2.576, 13.874], [-3.938, 5.782, 14.055], [-4.686, 8.473, 13.092], [-5.768, 4.052, 13.092], [2.884, 6.263, 13.092], [1.802, 1.842, 13.092], [-1.442, 5.158, 13.092], [-2.163, 7.736, 12.182], [-3.244, 3.316, 12.182], [0.0, 0.0, 12.182], [-6.488, 6.631, 12.182], [1.081, 4.421, 12.182], [0.36, 7.0, 11.256], [-0.721, 2.579, 11.256], [-8.291, 4.789, 11.256], [-3.965, 5.894, 11.256], [3.605, 3.684, 11.256], [2.884, 6.263, 10.358], [1.802, 1.842, 10.358], [-5.768, 4.052, 10.358], [-1.442, 5.158, 10.358], [-4.686, 8.473, 10.358], [0.0, 0.0, 9.458], [-6.488, 6.631, 9.458], [-3.244, 3.316, 9.458], [1.081, 4.421, 9.458], [-2.163, 7.736, 9.458], [-8.291, 4.789, 8.47], [-3.965, 5.894, 8.47], [-0.721, 2.579, 8.47], [3.605, 3.684, 8.47], [0.36, 7.0, 8.47], [-5.768, 4.052, 7.715], [-1.442, 5.158, 7.715], [1.802, 1.842, 7.715], [-4.686, 8.473, 7.715], [2.884, 6.263, 7.715], [-3.244, 3.316, 7.0], [1.081, 4.421, 7.0], [-6.488, 6.631, 7.0], [-2.163, 7.736, 7.0], [-5.407, 11.052, 7.0]]}, "structure_after_dft": {"cell_A": [[5.407, 5.526, 0.0], [-10.814, 5.526, 0.0], [0.0, 0.0, 25.99]], "symbols": ["S", "S", "Pd", "Pd", "S", "S", "S", "S", "Pd", "Pd", "S", "S", "S", "S", "Pd", "Pd", "S", "S", "W", "W", "W", "W", "W", "W", "W", "W", "W", "W", "W", "W", "W", "W", "W", "W", "W", "W", "W", "W", "W", "W", "W", "W", "W", "W", "W", "W", "W", "W", "W", "W", "W", "W", "W", "W", "W", "W", "W", "W", "W", "W", "W", "W", "W", "W", "W", "W", "W", "W"], "positions_A": [[-12.33, 13.379, 17.06], [-12.202, 16.364, 18.804], [-10.845, 14.87, 15.764], [-6.941, 16.457, 15.791], [-10.197, 17.153, 16.32], [-8.586, 14.598, 17.249], [-6.613, 7.25, 19.016], [-5.554, 10.332, 18.268], [-5.168, 8.143, 17.432], [-2.401, 10.238, 16.787], [-4.322, 11.604, 17.073], [-4.32, 9.049, 15.394], [-7.535, 13.016, 18.164], [-5.183, 15.629, 17.211], [-5.919, 13.44, 16.403], [-2.028, 16.36, 16.986], [-3.352, 17.536, 15.341], [-2.476, 14.132, 16.072], [1.039, 4.248, 15.042], [-0.005, 0.12, 14.861], [-2.222, 7.904, 14.855], [-2.932, 3.234, 14.867], [-6.558, 6.686, 14.786], [3.605, 3.691, 13.883], [-8.262, 4.904, 13.916], [0.236, 7.042, 13.94], [-0.625, 2.568, 13.848], [-3.954, 5.807, 14.068], [-4.686, 8.473, 13.1], [-5.768, 4.052, 13.1], [2.884, 6.263, 13.1], [1.802, 1.842, 13.1], [-1.442, 5.158, 13.1], [-2.163, 7.736, 12.187], [-3.244, 3.316, 12.187], [0.0, 0.0, 12.187], [-6.488, 6.631, 12.187], [1.081, 4.421, 12.187], [0.36, 7.0, 11.259], [-0.721, 2.579, 11.259], [-8.291, 4.789, 11.259], [-3.965, 5.894, 11.259], [3.605, 3.684, 11.259], [2.884, 6.263, 10.334], [1.802, 1.842, 10.334], [-5.768, 4.052, 10.334], [-1.442, 5.158, 10.334], [-4.686, 8.473, 10.334], [0.0, 0.0, 9.498], [-6.488, 6.631, 9.498], [-3.244, 3.316, 9.498], [1.081, 4.421, 9.498], [-2.163, 7.736, 9.498], [-8.291, 4.789, 8.412], [-3.965, 5.894, 8.412], [-0.721, 2.579, 8.412], [3.605, 3.684, 8.412], [0.36, 7.0, 8.412], [-5.768, 4.052, 7.74], [-1.442, 5.158, 7.74], [1.802, 1.842, 7.74], [-4.686, 8.473, 7.74], [2.884, 6.263, 7.74], [-3.244, 3.316, 7.039], [1.081, 4.421, 7.039], [-6.488, 6.631, 7.039], [-2.163, 7.736, 7.039], [-5.407, 11.052, 7.039]]}}], "notes_on_the_results": {"notes": ["in the first cell, the atoms of the sheet's lowest plane lie from 0.45 to 2.40 Å over the contact's top plane, and the barriers are means over places that differ by up to 0.46 eV", "in the second cell, the atoms of the sheet's lowest plane lie from 0.46 to 2.37 Å over the contact's top plane, and the barriers are means over places that differ by up to 0.22 eV", "a bond in the sheet has changed by over 10%, so the barriers only say where the free sheet's edges would lie"]}, "run_times": ["starting structure from the learned potential PET-MAD, 2 runs (63 to 68 atoms): 77 to 94 s each on 16 vCPUs (AMD EPYC).", "r²SCAN+rVV10 relaxation in our DFT code, 2 runs (63 to 68 atoms): 1,519 to 3,508 s each on 16 vCPUs (AMD EPYC, Intel Xeon).", "r²SCAN+rVV10 single point in our DFT code (63 atoms): 190 s on 16 vCPUs (AMD EPYC).", "r²SCAN+rVV10 single points on the whole and its two parts in our DFT code, 2 runs (63 to 68 atoms): 231 to 277 s each on 16 vCPUs (AMD EPYC).", "r²SCAN+rVV10 single point in our DFT code (68 atoms): 95 s on 60 vCPUs (AMD EPYC)."]}